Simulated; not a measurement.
{"formula": "Zr5Ag", "space_group": "P4/mmm", "property": "plasma frequency and Fermi velocity", "method": {"name": "r²SCAN", "program": "The DFT code and BoltzTraP2 26.3.1", "known_error": "In our tests on 28 metals, its plasma frequencies missed the measured ones by 13% in the median and were mostly too high, most of all in the magnets Fe and FeSn, at 1.7 and 2.6 times the measured."}, "notes": ["BoltzTraP2 interpolated the bands from 924 irreducible k-points. The sums over the Fermi surface are at 300 K, without spin–orbit coupling. The plasma frequency is Drude's, unscreened. All electrons are taken to have one mean free path λ, which isn't calculated. Correlations that make electrons heavier are left out."], "values": {"plasma_frequency_eV": 3.67, "rms_fermi_velocity_1e5_m_per_s": 3.25, "resistivity_times_mean_free_path_1e-16_ohm_m2": 13.2, "lowest_plasma_frequency_eV": 2.69, "highest_plasma_frequency_eV": 4.07, "resistivity_times_mean_free_path_along_best_axis_1e-16_ohm_m2": 10.6, "resistivity_times_mean_free_path_along_worst_axis_1e-16_ohm_m2": 26.8}, "structure": {"cell": {"a": 3.21, "c": 12.937}, "sites": [["Zr", "1a", 0, 0, 0], ["Zr", "2g", 0, 0, 0.345], ["Zr", "2h", 0.5, 0.5, 0.1755], ["Ag", "1d", 0.5, 0.5, 0.5]], "relaxed_in": "r²SCAN", "starting_structure": "a calculated one from the Alexandria database"}, "ground_state": {"method": "r²SCAN", "program": "dft", "energy_above_hull_meV_per_atom": 38, "magnetic_order": "none"}, "notes_on_the_results": {"notes": ["The plasma frequency is 4.07 eV in the ab plane and 2.69 along c, with a root mean square of 3.67. On their own k-mesh, these sums have 1.08 states per eV and atom at the Fermi level.", "The resistivity times λ is 10.6 × 10⁻¹⁶ Ω m² in the ab plane and 26.8 along c, with a harmonic mean of 13.2."]}, "run_times": {"this_property": ["r²SCAN single point with band energies, 2 runs (6 atoms, 324 k-points): 12 s (bands at 72 k-points) and 15 s (bands at 162 k-points) on 4 vCPUs (AMD EPYC).", "r²SCAN single point with band energies, 5 runs (6 atoms, 324 k-points): from 6 s (bands at 363 k-points) to 16 s (bands at 924 k-points) on 16 vCPUs (AMD EPYC), summing to 50 s.", "BoltzTraP2, band interpolation and Boltzmann transport, 4 runs (6 atoms, 8 bands): from 5 s (72 irreducible k-points) to 9 s (924 irreducible k-points) on 4 vCPUs (AMD EPYC), summing to 24 s.", "Together these used 17 vCPU-minutes."]}}